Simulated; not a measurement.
{"material": "amorphous SiO₂/largely crystalline HfO₂ with an oxide layer of 75% Th and 25% Ge", "family": "dipole layers between amorphous silica and largely crystalline hafnia", "design": {"dopant": "Ge", "codopant": "Th", "share": 75}, "added_cations_1e14_per_cm2": {"Ge": 1.81, "Th": 5.44}, "method": "Learned potentials made this structure. NEP89 quenched the two films, and PET-MAD relaxed them, and then, with every mass set to 25 u, melted the middle of the stack at 5000 K, held it at 3200 K for 4.5 ps, cooled it to 1400 K in 9 ps and then to 100 K, and relaxed it. r²SCAN at 500 eV (PAW, Γ point, dipole correction) then relaxed it for up to 12 steps, towards 0.12 eV/Å. Atoms tagged 0 stayed where the potentials put them, and those tagged 2 moved as one body. The undoped stacks' and crystalline oxides' values were calculated beforehand in the DFT code, with the same PAW files. A threshold shift is the vacuum step of a blank, which is the same stack with a layer of HfO₂, less this stack's.", "check_against_measurements": "This method missed its check: for six elements, differences between mean shifts were 0.32 V off, where 0.25 was allowed and predicting no change gives 0.44. That supports a large change's direction, and not its size. The other quantities are unchecked. No measured shift was compared for Ge. No measured shift was compared for Th.", "limits": "There is no silicon channel, gate metal or fixed charge, and the layer was put at the interface by hand. The potentials have no explicit long-range electrostatics. PET-MAD's energies favour large dipoles more than r²SCAN's do, so it probably exaggerates differences between layers. The slab's free faces can set its gap. The melt's height is fixed by an assumed volume for each oxide, which the added thickness mostly repeats.", "note": "This is one small glass. Its step scatters from glass to glass by 0.6 to 1.2 V, depending on the layer, so only the mean of many is a prediction. A state's shares are as the DFT code divides it among the atoms, and another division would give other shares.", "zero_of_the_shifts": "The blank only adds HfO₂ to HfO₂, which should shift nothing, yet its vacuum step lies 0.26 ± 0.05 V from that of the stack with no layer, for an unknown cause. So the zero of these shifts is unsure by about that much, and those from the blank were mostly more negative than the measured ones.", "threshold_shift_of_all_cells_V": {"mean": -0.305, "standard_error": 0.062, "cells": 126, "mean_from_the_stack_with_no_layer": -0.036}, "r2SCAN": {"vacuum_step_hafnia_less_silica_eV": -1.335, "slab_gap_eV": 4.215, "highest_filled_state_shares": {"O": 0.87, "Si": 0.01, "Hf": 0.01, "Ge": 0.0, "Th": 0.11}, "lowest_empty_state_shares": {"O": 0.4, "Si": 0.0, "Hf": 0.59, "Ge": 0.01, "Th": 0.01}, "threshold_shift_V": -0.053, "largest_force_left_eV_per_angstrom": 0.106, "dopants": {"Ge": {"effective_coordination_number": 4.4, "oxygen_bond_angstrom": 1.815, "share_of_its_oxygens_on_Si": 0.11, "share_of_its_oxygens_on_Hf": 0.56}, "Th": {"effective_coordination_number": 5.55, "oxygen_bond_angstrom": 2.325, "share_of_its_oxygens_on_Si": 0.28, "share_of_its_oxygens_on_Hf": 0.52}}, "Si_O_Si_bridges": 44, "oxygens_on_one_Si": 8, "O_O_bonds": 0}, "structure_from_the_learned_potentials": {"cell_angstrom": [10.5, 10.5, 30.0], "elements": "O O O Si O O Si Si O O O O O O Si O O Si Si O O O Si O O Si Si Si Si O O O Si Si O O O O O O O O O Si O Si O O O O O O Si Si Si O Si O Si O Si O O Si O Si Si O O O O O O O Hf O O O Hf O O O Hf O O O O Hf Hf Hf O Hf Hf Hf O Hf Hf O Hf O Hf Hf O O O Hf Hf O O O O O Hf O O O Hf O O O Hf Hf O Hf O Hf Hf O O O O O O O O O Hf O O O O O O O Ge O O Th O O Th O Th Th Th O O Th O O O O O O Ge O O O", "tags": "001010111011001110000110000011110101011110001100110011000111111100001100212122211211121222112121112111212212211112122212222121111112221122221212111111111111111111111111", "positions_angstrom": [[1.993, 1.491, 9.039], [4.124, 2.274, 7.642], [2.47, 8.021, 12.035], [9.264, 4.665, 6.118], [8.957, 9.521, 10.61], [5.684, 2.677, 5.611], [4.532, 10.03, 9.66], [3.692, 4.109, 11.496], [7.685, 1.093, 10.123], [8.797, 4.752, 7.673], [5.513, 8.261, 13.207], [0.896, 5.703, 9.766], [2.145, 7.383, 8.102], [10.11, 0.345, 8.795], [6.532, 4.316, 11.105], [1.01, 10.214, 11.681], [3.446, 3.447, 10.023], [0.971, 0.713, 8.032], [4.201, 2.12, 6.036], [4.209, 0.537, 5.674], [8.827, 8.846, 6.128], [3.563, 3.193, 12.846], [8.628, 0.019, 9.383], [0.707, 1.694, 6.749], [6.186, 9.282, 6.107], [2.077, 8.446, 6.87], [9.853, 7.606, 6.438], [4.667, 9.713, 6.495], [3.005, 3.614, 14.35], [6.676, 6.756, 18.666], [7.996, 4.597, 11.772], [6.682, 4.569, 9.486], [0.854, 7.152, 9.067], [9.162, 3.442, 11.385], [7.365, 2.613, 7.742], [6.233, 2.776, 11.489], [4.688, 10.034, 8.084], [2.991, 9.744, 10.038], [0.12, 6.174, 12.328], [0.594, 8.176, 10.264], [3.789, 10.099, 12.504], [10.065, 7.369, 8.064], [2.804, 2.816, 5.464], [7.881, 3.848, 8.659], [5.042, 0.99, 10.151], [6.38, 1.254, 11.04], [1.689, 9.894, 7.474], [1.978, 3.761, 7.74], [0.249, 3.837, 11.486], [5.106, 4.989, 11.57], [3.549, 8.567, 6.194], [7.71, 10.076, 8.131], [2.518, 9.57, 11.58], [0.955, 5.275, 11.324], [2.926, 2.761, 8.609], [8.186, 3.61, 5.445], [1.425, 3.113, 6.355], [5.382, 9.01, 10.63], [10.329, 9.106, 11.346], [9.87, 8.524, 12.784], [5.334, 9.499, 12.22], [9.077, 2.202, 12.392], [6.372, 0.246, 12.322], [10.277, 7.152, 13.561], [9.304, 6.249, 5.701], [7.235, 2.443, 6.119], [7.643, 9.903, 6.52], [7.726, 0.898, 5.829], [8.922, 3.284, 9.778], [2.534, 5.243, 11.752], [0.268, 4.088, 5.785], [0.856, 7.983, 5.886], [8.356, 4.779, 24.503], [9.465, 8.31, 20.896], [1.812, 3.027, 24.127], [1.609, 4.778, 20.702], [8.354, 1.28, 24.498], [0.34, 10.028, 22.741], [9.727, 8.277, 23.028], [4.042, 6.798, 18.81], [1.377, 9.918, 18.739], [0.338, 3.029, 22.739], [5.425, 8.308, 19.281], [1.38, 6.45, 18.873], [9.377, 4.786, 20.911], [3.063, 10.034, 22.543], [6.878, 8.298, 20.738], [1.812, 10.028, 24.129], [1.813, 6.526, 24.122], [7.063, 6.527, 24.13], [4.262, 1.268, 20.855], [2.697, 3.014, 20.437], [4.478, 8.279, 23.025], [2.82, 9.994, 20.408], [3.107, 8.28, 24.495], [8.098, 10.008, 20.466], [7.952, 6.562, 20.472], [3.824, 2.399, 18.586], [7.059, 3.027, 24.127], [9.186, 6.592, 14.587], [7.842, 3.156, 20.489], [0.062, 4.798, 19.205], [0.664, 1.278, 24.555], [8.765, 3.701, 18.749], [3.107, 4.777, 24.493], [9.726, 1.278, 23.027], [0.269, 1.16, 19.049], [5.915, 8.281, 24.555], [5.588, 3.026, 22.737], [7.692, 8.496, 16.574], [9.497, 1.25, 20.727], [1.623, 1.458, 17.078], [5.514, 1.126, 19.176], [3.065, 6.529, 22.539], [2.944, 4.449, 17.446], [5.591, 6.529, 22.74], [4.474, 1.277, 23.027], [0.666, 4.78, 24.553], [6.291, 2.972, 19.16], [8.314, 10.028, 22.544], [7.062, 10.028, 24.127], [9.724, 4.778, 23.028], [8.357, 8.278, 24.501], [8.23, 10.336, 17.083], [0.666, 8.275, 24.554], [2.789, 6.464, 20.432], [0.223, 8.202, 19.184], [1.457, 0.488, 14.373], [4.185, 9.952, 18.879], [1.73, 1.194, 20.614], [6.954, 1.196, 20.66], [8.313, 6.528, 22.545], [0.341, 6.527, 22.733], [5.914, 4.778, 24.552], [9.288, 1.573, 17.779], [4.106, 4.686, 20.662], [4.478, 4.777, 23.023], [5.912, 1.277, 24.554], [3.06, 3.023, 22.54], [3.105, 1.279, 24.503], [4.22, 8.276, 20.916], [8.31, 3.031, 22.543], [10.403, 5.11, 17.104], [5.593, 10.029, 22.734], [2.85, 2.699, 17.097], [3.117, 8.052, 15.793], [1.398, 3.553, 14.541], [3.591, 7.254, 13.709], [8.849, 2.982, 15.593], [1.062, 3.036, 19.054], [1.445, 9.75, 16.04], [1.703, 8.251, 20.624], [10.26, 1.921, 14.305], [8.443, 6.476, 16.674], [5.336, 4.845, 18.557], [6.885, 1.473, 17.142], [3.683, 2.668, 15.528], [1.732, 6.148, 16.466], [9.294, 6.609, 18.96], [9.687, 10.477, 15.698], [3.38, 5.204, 14.653], [6.815, 4.921, 20.587], [6.72, 9.939, 18.803], [9.317, 9.776, 18.792], [8.06, 2.918, 17.159], [7.038, 4.479, 16.964], [0.257, 7.974, 17.07], [1.157, 7.354, 14.427]]}, "structure_after_r2SCAN": {"cell_angstrom": [10.5, 10.5, 30.0], "elements": "O O O Si O O Si Si O O O O O O Si O O Si Si O O O Si O O Si Si Si Si O O O Si Si O O O O O O O O O Si O Si O O O O O O Si Si Si O Si O Si O Si O O Si O Si Si O O O O O O O Hf O O O Hf O O O Hf O O O O Hf Hf Hf O Hf Hf Hf O Hf Hf O Hf O Hf Hf O O O Hf Hf O O O O O Hf O O O Hf O O O Hf Hf O Hf O Hf Hf O O O O O O O O O Hf O O O O O O O Ge O O Th O O Th O Th Th Th O O Th O O O O O O Ge O O O", "tags": "001010111011001110000110000011110101011110001100110011000111111100001100212122211211121222112121112111212212211112122212222121111112221122221212111111111111111111111111", "positions_angstrom": [[1.993, 1.491, 9.039], [4.124, 2.274, 7.642], [2.538, 8.096, 12.061], [9.264, 4.665, 6.118], [8.958, 9.479, 10.597], [5.684, 2.677, 5.611], [4.508, 10.049, 9.659], [3.739, 4.059, 11.463], [7.701, 1.081, 10.123], [8.797, 4.752, 7.673], [5.429, 8.322, 13.223], [0.949, 5.682, 9.716], [2.145, 7.383, 8.102], [10.11, 0.345, 8.795], [6.576, 4.302, 11.116], [0.971, 10.23, 11.66], [3.489, 3.461, 9.982], [0.971, 0.713, 8.032], [4.201, 2.12, 6.036], [4.209, 0.537, 5.674], [8.827, 8.846, 6.128], [3.603, 3.042, 12.724], [8.634, 0.004, 9.384], [0.707, 1.694, 6.749], [6.186, 9.282, 6.107], [2.077, 8.446, 6.87], [9.853, 7.606, 6.438], [4.667, 9.713, 6.495], [3.093, 3.356, 14.261], [6.809, 6.325, 18.511], [8.047, 4.558, 11.777], [6.696, 4.574, 9.5], [0.854, 7.152, 9.067], [9.21, 3.392, 11.364], [7.365, 2.613, 7.742], [6.251, 2.771, 11.48], [4.688, 10.034, 8.084], [2.962, 9.775, 10.027], [0.148, 6.126, 12.223], [0.617, 8.153, 10.278], [3.788, 10.275, 12.422], [10.065, 7.369, 8.064], [2.804, 2.816, 5.464], [7.881, 3.848, 8.659], [5.056, 1.006, 10.122], [6.389, 1.248, 11.024], [1.689, 9.894, 7.474], [1.978, 3.761, 7.74], [0.311, 3.77, 11.41], [5.135, 4.974, 11.597], [3.549, 8.567, 6.194], [7.71, 10.076, 8.131], [2.518, 9.64, 11.59], [0.997, 5.211, 11.256], [2.926, 2.761, 8.609], [8.186, 3.61, 5.445], [1.425, 3.113, 6.355], [5.348, 9.027, 10.636], [10.331, 9.078, 11.339], [9.904, 8.456, 12.775], [5.281, 9.554, 12.22], [9.14, 2.132, 12.334], [6.378, 0.252, 12.31], [10.333, 7.052, 13.497], [9.304, 6.249, 5.701], [7.235, 2.443, 6.119], [7.643, 9.903, 6.52], [7.726, 0.898, 5.829], [8.931, 3.274, 9.761], [2.574, 5.197, 11.74], [0.268, 4.088, 5.785], [0.856, 7.983, 5.886], [8.512, 4.364, 24.342], [9.615, 7.908, 20.749], [1.968, 2.611, 23.966], [1.744, 4.386, 20.561], [8.51, 0.864, 24.337], [0.497, 9.612, 22.58], [9.883, 7.861, 22.867], [4.18, 6.399, 18.658], [1.527, 9.521, 18.594], [0.495, 2.613, 22.578], [5.584, 7.905, 19.116], [1.513, 6.056, 18.734], [9.518, 4.375, 20.761], [3.22, 9.619, 22.382], [7.026, 7.896, 20.578], [1.969, 9.612, 23.968], [1.969, 6.11, 23.961], [7.22, 6.111, 23.969], [4.401, 0.858, 20.696], [2.814, 2.611, 20.292], [4.635, 7.864, 22.864], [2.976, 9.599, 20.244], [3.263, 7.864, 24.334], [8.254, 9.614, 20.307], [8.081, 6.153, 20.327], [3.944, 1.998, 18.421], [7.216, 2.611, 23.966], [9.273, 6.394, 14.49], [7.969, 2.77, 20.338], [0.194, 4.407, 19.055], [0.82, 0.863, 24.394], [8.857, 3.376, 18.592], [3.263, 4.361, 24.332], [9.883, 0.862, 22.866], [0.397, 0.752, 18.906], [6.072, 7.865, 24.394], [5.745, 2.611, 22.576], [7.796, 8.102, 16.486], [9.654, 0.813, 20.604], [1.698, 1.112, 16.94], [5.669, 0.728, 19.011], [3.222, 6.113, 22.378], [3.014, 4.062, 17.344], [5.747, 6.113, 22.58], [4.63, 0.861, 22.866], [0.822, 4.364, 24.392], [6.414, 2.584, 19.025], [8.471, 9.612, 22.383], [7.218, 9.612, 23.966], [9.881, 4.362, 22.867], [8.513, 7.862, 24.34], [8.321, 9.953, 16.94], [0.822, 7.859, 24.392], [2.93, 6.068, 20.276], [0.364, 7.81, 19.049], [1.593, 0.17, 14.268], [4.34, 9.548, 18.722], [1.867, 0.786, 20.462], [7.102, 0.795, 20.498], [8.47, 6.112, 22.384], [0.497, 6.111, 22.572], [6.071, 4.362, 24.391], [9.321, 1.175, 17.749], [4.238, 4.275, 20.493], [4.634, 4.362, 22.862], [6.069, 0.861, 24.392], [3.216, 2.607, 22.379], [3.262, 0.863, 24.342], [4.382, 7.869, 20.753], [8.467, 2.615, 22.382], [10.521, 4.746, 16.962], [5.749, 9.613, 22.573], [2.948, 2.325, 16.953], [3.238, 7.657, 15.696], [1.494, 3.284, 14.483], [3.655, 7.023, 13.564], [8.999, 2.604, 15.515], [1.159, 2.633, 18.94], [1.517, 9.375, 15.904], [1.858, 7.854, 20.483], [10.39, 1.592, 14.184], [8.554, 6.065, 16.571], [5.435, 4.432, 18.41], [6.959, 1.084, 16.994], [3.786, 2.354, 15.378], [1.847, 5.786, 16.33], [9.428, 6.221, 18.826], [9.804, 10.155, 15.586], [3.482, 4.933, 14.58], [6.942, 4.522, 20.472], [6.874, 9.545, 18.657], [9.465, 9.367, 18.628], [8.148, 2.525, 17.042], [7.106, 4.075, 16.807], [0.392, 7.591, 16.946], [1.234, 7.217, 14.325]]}, "run_times": ["melt and quench of 2 cells with the learned potential PET-MAD, 64 runs (168 atoms): 3,576 to 6,918 s each on 4 vCPUs (AMD EPYC, Intel Xeon).", "r²SCAN relaxation, 127 runs (168 atoms): 183 to 1,219 s each on 16 vCPUs (AMD EPYC, Intel Xeon).", "HSE06 single point, 4 runs (168 atoms): 518 to 1,259 s each on 16 vCPUs (AMD EPYC, Intel Xeon)."]}